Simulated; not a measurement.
{"formula": "PbBiVO5", "space_group": "P-1", "property": "Bader charges", "method": {"name": "r²SCAN, with Bader's analysis of the density", "program": "our DFT code", "known_error": "In our tests on over 100 crystals, our DFT code's and VASP's mean charges of an element differed by 0.01 e in the median, and by about 0.3 e at most, in perchlorates, where our DFT code's match a calculation with all the electrons."}, "notes": ["Sites are numbered by element in the order of the structure's list, and are given only where an element's atoms differ by 0.05 e or more.", "A Bader charge is not an oxidation state: in a salt it's usually smaller, and in an alloy it also counts how the atoms share the space.", "Our own script averages the atoms' charges, and gives any maximum of the density on a bond between two like atoms of a non-metal or metalloid to those atoms.", "The values leave out spin–orbit coupling.", "The remaining notes are on the crystal's structure and ground state.", "With spin–orbit coupling a gap in r²SCAN is usually too narrow, so it needn't be nearer the real one than the gap without."], "values": {"mean_charges_e": {"Pb": 1.5, "Bi": 1.96, "V": 2.24, "O": -1.14}, "charges_of_unlike_sites_e": {"O1": -1.14, "O2": -1.08, "O3": -1.22, "O4": -1.13, "O5": -1.13}, "mean_basin_volumes_Å3": {"Pb": 21.1, "Bi": 21.1, "V": 7.6, "O": 15.9}}, "structure": {"cell": {"a": 5.877, "b": 7.129, "c": 7.181, "alpha": 105.46, "beta": 111.28, "gamma": 99.47}, "sites": [["Pb", "2i", 0.1669, 0.1127, 0.3206], ["Bi", "2i", 0.4087, 0.7442, 0.9654], ["V", "2i", 0.1766, 0.6543, 0.3661], ["O", "2i", 0.0423, 0.4007, 0.2025], ["O", "2i", 0.0551, 0.2327, 0.6383], ["O", "2i", 0.2588, -0.0057, 0.9587], ["O", "2i", 0.3652, 0.6764, 0.622], ["O", "2i", 0.3717, 0.792, 0.2889]], "relaxed_in": "r²SCAN", "starting_structure": "a calculated one from the Materials Project"}, "ground_state": {"method": "r²SCAN", "program": "our DFT code", "energy_above_hull_meV_per_atom": 0, "magnetic_order": "none"}, "notes_on_the_results": {"notes": ["The remaining notes are on the crystal's structure and ground state.", "Without spin–orbit coupling, a wide gap in r²SCAN of an oxide of Bi is typically within about 10% of the measured edge of absorption."]}, "run_times": {"this_property": ["Our DFT code, r²SCAN single point with Bader charges (16 atoms, 180 k-points): 15 s on 16 vCPUs (AMD EPYC)."]}}